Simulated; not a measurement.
{"formula": "La2Zn5Pb", "space_group": "Cmcm", "property": "Bader charges", "method": {"name": "r²SCAN, with Bader's analysis of the density", "program": "our DFT code", "known_error": "In our tests on over 100 crystals, our DFT code's and VASP's mean charges of an element differed by 0.01 e in the median, and by about 0.3 e at most, in perchlorates, where our DFT code's match a calculation with all the electrons."}, "notes": ["Sites are numbered by element in the order of the structure's list, and are given only where an element's atoms differ by 0.05 e or more.", "A Bader charge is not an oxidation state: in a salt it's usually smaller, and in an alloy it also counts how the atoms share the space.", "Our own script averages the atoms' charges, and gives any maximum of the density on a bond between two like atoms of a non-metal or metalloid to those atoms.", "Electrons between the atoms, as in an electride, count as an atom's unless the density has a maximum there.", "The values leave out spin–orbit coupling."], "values": {"mean_charges_e": {"La": 1.44, "Zn": -0.34, "Pb": -1.19}, "charges_of_unlike_sites_e": {"La1": 1.48, "La2": 1.41, "Zn1": -0.15, "Zn2": -0.43, "Zn3": -0.34}, "mean_basin_volumes_Å3": {"La": 23.6, "Zn": 18.8, "Pb": 34.3}}, "structure": {"cell": {"a": 4.544, "b": 16.863, "c": 9.163}, "sites": [["La", "4a", 0, 0, 0], ["La", "4c", 0, 0.207, 0.25], ["Zn", "4c", 0, 0.3935, 0.25], ["Zn", "8f", 0, 0.1849, 0.6103], ["Zn", "8f", 0, 0.3408, 0.5111], ["Pb", "4c", 0, 0.556, 0.25]], "relaxed_in": "r²SCAN", "starting_structure": "a measured one from the Crystallography Open Database"}, "ground_state": {"method": "r²SCAN", "program": "our DFT code", "energy_above_hull_meV_per_atom": 8, "magnetic_order": "none"}, "run_times": {"this_property": ["Our DFT code, r²SCAN single point with Bader charges (16 atoms, 270 k-points): 30 s on 16 vCPUs (AMD EPYC)."]}}